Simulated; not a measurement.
{"formula": "YAlO3", "space_group": "Pnma", "property": "Seebeck coefficient against doping and temperature", "of": {"carriers": "electrons"}, "method": {"name": "Boltzmann equation at a constant relaxation time, on HSE06's bands with spin–orbit coupling, as our own script fitted them to its levels and r²SCAN's", "program": "The DFT code and BoltzTraP2 26.3.1", "known_error": "In our only tests with gaps over 1 eV in r²SCAN, on three oxides and TiCoSb, whose gaps reach 2.2 eV, it fell short of all 14 measured coefficients, typically by a third."}, "notes": ["BoltzTraP2 interpolated the bands from 120 k-points that symmetry leaves distinct, and misses further points near the edges by about 2 meV.", "Each mass is that of one parabolic band with as many electrons and the same conductivity or Seebeck coefficient.", "The values without an axis are for grains of all orientations side by side.", "While one sign of carrier conducts, the coefficient depends on how the relaxation time changes with energy, and not on its length. The second set of values has scattering in proportion to the density of states, which in doped crystals missed measurements by more, nearly always falling short, and sometimes had the wrong sign.", "Doping only moves the Fermi level in the static crystal's bands, which is crude at 10²¹ per cm³. Phonon drag and polarons are left out, and whether the crystal can be so doped or so heated isn't calculated.", "The remaining notes are on the crystal's structure and ground state.", "The gap in r²SCAN is typically 20 to 30% too narrow, by our tests."], "caution": "Some of these results are doubtful; see the notes after them.", "structure": {"cell": {"a": 5.326, "b": 7.378, "c": 5.18}, "sites": [["Y", "4c", 0.0528, 0.25, 0.4879], ["Al", "4a", 0, 0, 0], ["O", "4c", 0.4783, 0.25, 0.584], ["O", "8d", 0.2066, 0.5443, 0.7063]], "relaxed_in": "r²SCAN", "starting_structure": "a calculated one from the Materials Project"}, "values": {"net_doping_per_cm3": [1e+18, 1e+19, 1e+20, 1e+21], "seebeck_coefficient_microvolt_per_K": {"300 K": [-625, -427, -230, -64], "600 K": [-701, -502, -305, -126], "900 K": [-755, -556, -359, -175]}, "seebeck_coefficient_with_scattering_by_density_of_states_microvolt_per_K": {"300 K": [-607, -409, -214, -40], "600 K": [-666, -467, -269, -70], "900 K": [-700, -502, -303, -107]}, "seebeck_coefficient_by_axis_microvolt_per_K": {"a": {"300 K": [-615, -417, -220, -56], "600 K": [-692, -494, -297, -127], "900 K": [-757, -559, -362, -186]}, "b": {"300 K": [-635, -437, -239, -74], "600 K": [-709, -511, -313, -128], "900 K": [-752, -554, -356, -164]}, "c": {"300 K": [-651, -452, -256, -72], "600 K": [-716, -518, -319, -122], "900 K": [-752, -554, -355, -160]}}, "conductivity_over_relaxation_time_1e18_per_ohm_m_s": {"300 K": [0.015, 0.15, 1.5, 15], "600 K": [0.015, 0.15, 1.5, 14], "900 K": [0.013, 0.13, 1.3, 12]}, "conductivity_over_relaxation_time_by_axis_1e18_per_ohm_m_s": {"a": {"300 K": [0.027, 0.27, 2.6, 23], "600 K": [0.024, 0.24, 2.4, 21], "900 K": [0.021, 0.21, 2.1, 19]}, "b": {"300 K": [0.011, 0.11, 1.1, 13], "600 K": [0.012, 0.12, 1.2, 12], "900 K": [0.011, 0.11, 1.1, 9.8]}, "c": {"300 K": [0.0066, 0.067, 0.7, 9.8], "600 K": [0.0079, 0.079, 0.8, 8.4], "900 K": [0.0073, 0.073, 0.73, 6.8]}}, "fermi_level_above_the_conduction_band_bottom_eV": {"300 K": [-0.13, -0.07, 0.0, 0.13], "600 K": [-0.3, -0.18, -0.06, 0.11], "900 K": [-0.5, -0.33, -0.14, 0.07]}, "conductivity_mass_in_electron_masses": {"300 K": [1.9, 1.9, 1.9, 1.8], "600 K": [1.9, 1.9, 1.9, 2.1], "900 K": [2.2, 2.2, 2.2, 2.4]}, "seebeck_mass_in_electron_masses": {"300 K": [2.8, 2.8, 2.7, 2.2], "600 K": [2.5, 2.5, 2.5, 2.4], "900 K": [2.5, 2.5, 2.5, 2.6]}, "highest_power_factor_over_relaxation_time_1e10_W_per_m_K2_s": {"300 K": 9.1, "600 K": 22, "900 K": 36}, "doping_at_that_power_factor_per_cm3": {"300 K": 3e+20, "600 K": 8e+20, "900 K": 1e+21}, "seebeck_coefficient_at_that_power_factor_microvolt_per_K": {"300 K": -152, "600 K": -144, "900 K": -175}, "gap_of_these_bands_eV": 7.34}, "ground_state": {"method": "r²SCAN", "program": "dft", "energy_above_hull_meV_per_atom": 0, "magnetic_order": "none"}, "notes_on_the_results": {"notes": ["The bands are r²SCAN's, corrected by a fit to HSE06's own levels at 40 k-points. Near the edges the fit misses a point that is left out of it by about 4 meV, on average.", "The bands have a gap of 7.34 eV, against a gap of 6.25 eV in r²SCAN with spin–orbit coupling.", "Within 0.3 eV of their bottom, the conduction bands have minima at Γ (one valley), at a point near k = (0.04, 0, 0.24) (2 valleys, 0.23 eV higher) and at the zone-boundary point k = (0, 0.5, 0.5) (one valley, 0.25 eV higher). Here k is in the reciprocal axes of the conventional cell. Valleys with a barrier of under 15 meV between them count as one.", "The highest power factor is sought among the dopings of 10¹⁷ to 10²¹ per cm³ that give the coefficient the carriers' own sign, and leave the Fermi level within 0.5 eV of the gap. At 900 K it is still rising at one of those limits."]}, "run_times": {"this_property": ["r²SCAN+SOC single point with band energies, 6 runs (20 atoms, 54 k-points): from 17 s (bands at 8 k-points) to 60 s (bands at 77 k-points) on 16 vCPUs, summing to 3.0 min.", "Gaussian-process model of a hybrid's correction to the bands, 3 runs: 1 to 2 s each on 4 vCPUs (AMD EPYC), summing to 4 s.", "HSE06+SOC single point with band energies, 2 runs (20 atoms, 24 k-points, light settings): 5.5 min (bands at 12 k-points) and 29 min (bands at 18 k-points) on 16 vCPUs.", "BoltzTraP2, band interpolation and Boltzmann transport (20 atoms, 21 bands, 120 irreducible k-points): 7 s on 4 vCPUs (AMD EPYC).", "BoltzTraP2, band interpolation and search for valleys (20 atoms, 21 bands, 120 irreducible k-points): 2 s on 4 vCPUs (AMD EPYC).", "Together these used 10 vCPU-hours."]}}